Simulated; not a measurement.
{"formula": "ScTaNbO6", "space_group": "P4_2nm", "property": "band gap and magnetic moments under pressure", "method": {"name": "r²SCAN, from cells of slightly less and more volume with the shape and atoms relaxed, at 0 K", "program": "dft", "known_error": "In our tests of r²SCAN on nine mostly stiff crystals without moments, the gap's dE/d ln V was on average 1.0 eV from the measured one and its dE/dP 7 meV per GPa, though a soft crystal's error per GPa can be many times that, and those tests say nothing of a magnet's slopes."}, "notes": ["The slopes leave out spin–orbit coupling, which can change them.", "The remaining notes are on the crystal's structure and ground state.", "r²SCAN can choose the wrong magnetic order, or give one to a crystal that really has none."], "caution": "Some of these results are doubtful; see the notes after them.", "values": {"gap_slope_with_pressure_meV_per_GPa": -4.1, "gap_slope_with_log_volume_eV": 0.91, "least_direct_gap_slope_with_log_volume_eV": 0.5, "log_moment_slope_with_log_volume": 0.34, "hydrostatic_bulk_modulus_GPa": 223}, "structure": {"cell": {"a": 4.76, "c": 9.443}, "sites": [["Sc", "2a", 0, 0, 0], ["Ta", "2a", 0, 0, 0.3395], ["Nb", "2a", 0, 0, 0.6691], ["O", "4c", 0.1932, 0.1932, 0.4943], ["O", "4c", 0.2013, 0.2013, 0.1772], ["O", "4c", 0.2061, 0.2061, 0.8321]], "relaxed_in": "r²SCAN", "starting_structure": "a calculated one from the Alexandria database"}, "ground_state": {"method": "r²SCAN", "program": "dft", "energy_above_hull_meV_per_atom": 59, "band_gap_eV": 0.43, "band_gap_with_spin_orbit_eV": 0.4, "magnetic_order": "antiferromagnetic"}, "notes_on_the_results": {"notes": ["With 2% less and more volume (steps of 0.02 in ln V), and the shape and atoms relaxed, in the same magnetic order, the pressure changes by +4.65 and −4.25 GPa, which is a bulk modulus of 223 GPa. Each 1% of volume changes a by 0.36% and c by 0.28%.", "The r²SCAN gap changes by −19 meV when squeezed and by +18 meV when stretched, so dE/d ln V is 0.91 eV and dE/dP is −4.1 meV per GPa.", "The least direct gap changes by −11 meV when squeezed and by +9 meV when stretched, so its dE/d ln V is 0.50 eV and its dE/dP is −2.3 meV per GPa.", "The integral of the spin density's size, which is 0.12 μB per atom, changes by −0.69% when squeezed and by +0.65% when stretched, so d ln m/d ln V is 0.34.", "A slope of under 1 eV in the volume is within the method's error, so even its sign is unsure.", "The remaining notes are on the crystal's structure and ground state.", "Without a U, the gap in r²SCAN of a compound with moments on an open d shell can be several times too narrow."]}, "run_times": {"this_property": ["r²SCAN relaxation in a fixed cell, 7 runs (36 atoms, 90 k-points, spin-polarised): from 65 s (3 steps) to 2.7 min (8 steps) on 16 vCPUs (AMD EPYC), summing to 13 min.", "r²SCAN single point with band energies, 3 runs (36 atoms, 90 k-points, bands at 83 k-points, spin-polarised): 98 s to 2.1 min each on 16 vCPUs (AMD EPYC), summing to 5.9 min.", "Together these used 5.1 vCPU-hours."]}}